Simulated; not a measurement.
{"formula": "UPu5P6", "space_group": "C2/m", "property": "orbital make-up of the electronic states", "method": {"name": "r²SCAN, with Löwdin's projections of the states", "program": "our DFT code", "known_error": "In our tests on 61 crystals, our DFT code and VASP agreed within 0.05 eV on a centre and 1 point on a share nine times in ten, but another choice of orbitals often changes a share by 10 to 60% of itself, and typically moves a centre by 0.1 eV, or by 0.3 for an early metal's d and 0.7 for a metal's p."}, "notes": ["Our DFT code projects the states on free atoms' orbitals, made orthogonal by Löwdin's method, and our own script averages over energy, so counts and shares are approximate.", "A shell's centre is the mean energy of the middle 80% of its filled states, over all its element's atoms, and its marks are the means around their 10% and 90% points. Its count includes its share of the bonds, so a formally empty shell has one too.", "Energies are from the Fermi level, and states are counted down to −12 eV, or −17 for U 6d, Pu 6d and P 3p. A shell may have gaps between its marks, so its centre is a mean and needn't be a level. Weight in a distant band can pull a mark far out, and the centre too.", "In reality the 5f states of U and Pu are much changed by spin–orbit coupling and by correlation, which are left out, so their figures are only a rough guide.", "Densities of states are of both spins, and are converged to about 5%, except beside narrow peaks and in dips. Those at the Fermi level are averaged over about 0.1 eV, so beside a steep edge they take in its tail.", "The rest of the states lies in shells that aren't named, such as most elements' outer s, or in no orbital, as between the atoms. Most metals' empty p shells aren't projected on, so their neighbours' counts and shares take in part of that weight.", "The d shells of U and Pu are wide enough to take in part of the neighbours' states, so their weight in the filled states and at the Fermi level can be too high.", "The remaining notes are on the crystal's structure and ground state.", "A partly filled 5f shell has several states in r²SCAN, and a calculation can end in one that is up to 0.1 eV per atom above the lowest, with another gap and another ranking of the magnetic orders. In our tests, r²SCAN's volumes for metals with moments on uranium, plutonium or americium ran from 6% too small to 15% too large.", "The ground state's moments on uranium and plutonium are the spins alone, without the orbital moments that spin–orbit coupling brings. The real moments on uranium and plutonium, and their order, may be quite different, and in many such metals they vanish.", "r²SCAN can give a metal moments that are too large, or that the real one lacks, and can choose the wrong order."], "caution": "The crystal's structure or ground state is in some doubt; see the notes after the results.", "structure": {"cell": {"a": 7.049, "b": 12.138, "c": 7.003, "beta": 109.18}, "sites": [["U", "2a", 0, 0, 0], ["Pu", "2d", 0, 0.5, 0.5], ["Pu", "4g", 0, 0.3324, 0], ["Pu", "4h", 0, 0.1677, 0.5], ["P", "4i", 0.2466, 0, 0.7537], ["P", "8j", 0.2492, 0.1647, 0.2493]], "relaxed_in": "r²SCAN", "starting_structure": "a calculated one from the Alexandria database"}, "values": {"filled_shells": {"U 6d": {"electrons_per_atom": 2.5, "centre_eV": null, "lower_mark_eV": null, "upper_mark_eV": -1.1}, "U 5f": {"electrons_per_atom": 2.9, "centre_eV": -0.59, "lower_mark_eV": -2.3, "upper_mark_eV": -0.1}, "Pu 6d": {"electrons_per_atom": 2.3, "centre_eV": null, "lower_mark_eV": null, "upper_mark_eV": -0.9}, "Pu 5f": {"electrons_per_atom": 5.2, "centre_eV": -1.11, "lower_mark_eV": -2.1, "upper_mark_eV": -0.3}, "P 3p": {"electrons_per_atom": 3.5, "centre_eV": -2.43, "lower_mark_eV": -3.8, "upper_mark_eV": -1.5}}, "states_at_the_fermi_level_per_eV_per_atom": 0.56, "mean_states_per_eV_per_atom_in_ranges_from_the_fermi_level": {"−1.5 to 0 eV": 1.49, "−0.3 to 0 eV": 1.2, "0 to 0.3 eV": 0.96, "0 to 1.5 eV": 1.03}, "shares_at_the_fermi_level_percent": {"Pu 5f": 60, "U 5f": 19, "Pu 6d": 13, "P 3p": 4, "U 6d": 3, "the rest": 1}, "states_at_the_fermi_level_per_eV_per_atom_of_its_element": {"U 6d": 0.18, "U 5f": 1.29, "Pu 6d": 0.18, "Pu 5f": 0.81, "P 3p": 0.05}}, "ground_state": {"method": "r²SCAN", "program": "our DFT code", "energy_above_hull_meV_per_atom": 0, "magnetic_order": "ferromagnetic", "kind_of_order_is_decided_in_this_method": false}, "notes_on_the_results": {"notes": ["Part of U 6d lies far down, among the s bands, which pull its lower mark down to −9.6 eV, and can pull its centre too, which comes out at −3.26 eV, so neither is given as a value.", "Part of Pu 6d lies far down, among the s bands, which pull its lower mark down to −9.8 eV, and can pull its centre too, which comes out at −3.38 eV, so neither is given as a value.", "Within 1.5 eV of the Fermi level the density of states, per eV and atom and averaged over about 0.1 eV, is highest (2.83) at −1.45 eV. It stays above half of that from −1.68 to −1.12 eV, which reaches beyond those 1.5 eV. Within 1.5 eV of the Fermi level it is lowest (0.49) at +0.75 eV.", "The remaining notes are on the crystal's structure and ground state.", "The magnetic order is undecided, since the states that were compared may fill their orbitals differently.", "An earlier run with moments ended about 15 meV per atom below the ground state that is given, in a state of the electrons that the final runs didn't find again. So the crystal's energy is probably too high by about that, and the differences between its magnetic orders are in doubt.", "DFT can miss strong correlation in the 5f bands of uranium and plutonium, so the real states at the Fermi level may be quite different.", "Spin–orbit coupling takes the ground state's density of states at the Fermi level from 0.56 to 0.97 per eV per atom. So large a change may come from a sharp peak, and is then unreliable."]}, "run_times": {"this_property": ["Our DFT code, r²SCAN single point with density of states (12 atoms, 6×6×6 k-mesh, 1,210-point k-mesh for the density of states, spin-polarised): 7.8 min on 16 vCPUs (AMD EPYC)."]}}